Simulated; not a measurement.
{"formula": "Hf3Mn2Ru", "space_group": "Cmmm", "property": "Bader charges", "method": {"name": "r²SCAN, with Bader's analysis of the density", "program": "our DFT code", "known_error": "In our tests on over 100 crystals, our DFT code's and VASP's mean charges of an element differed by 0.01 e in the median, and by about 0.3 e at most, in perchlorates, where our DFT code's match a calculation with all the electrons."}, "notes": ["Sites are numbered by element in the order of the structure's list, and are given only where an element's atoms differ by 0.05 e or more.", "A Bader charge is not an oxidation state: in a salt it's usually smaller, and in an alloy it also counts how the atoms share the space.", "Our own script averages the atoms' charges, and gives any maximum of the density on a bond between two like atoms of a non-metal or metalloid to those atoms.", "Electrons between the atoms, as in an electride, count as an atom's unless the density has a maximum there.", "The values leave out spin–orbit coupling.", "The remaining notes are on the crystal's structure and ground state.", "r²SCAN can give a metal moments that are too large, or that the real one lacks, and can choose the wrong order."], "structure": {"cell": {"a": 6.462, "b": 19.122, "c": 3.214}, "sites": [["Hf", "4g", 0.2318, 0, 0], ["Hf", "8p", 0.2435, 0.1655, 0], ["Mn", "4j", 0, 0.0847, 0.5], ["Mn", "4j", 0, 0.4236, 0.5], ["Ru", "4j", 0, 0.2516, 0.5]], "relaxed_in": "r²SCAN", "starting_structure": "a calculated one from the Alexandria database"}, "values": {"mean_charges_e": {"Hf": 1.24, "Mn": -1.03, "Ru": -1.67}, "charges_of_unlike_sites_e": {"Hf1": 1.08, "Hf2": 1.33, "Mn1": -1.2, "Mn2": -0.86}, "mean_basin_volumes_Å3": {"Hf": 14.3, "Mn": 17.5, "Ru": 21.4}}, "ground_state": {"method": "r²SCAN", "program": "our DFT code", "energy_above_hull_meV_per_atom": 88, "magnetic_order": "ferromagnetic"}, "notes_on_the_results": {"notes": ["The remaining notes are on the crystal's structure and ground state.", "The crystal's relaxation began in space group P4/mmm with 6 atoms in the primitive cell, and didn't keep that symmetry."]}, "run_times": {"this_property": ["Our DFT code, r²SCAN single point with Bader charges (12 atoms, 432 k-points, spin-polarised): 89 s on 16 vCPUs (AMD EPYC)."]}}